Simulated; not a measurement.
{"formula": "CaYCu2", "space_group": "P4/mmm", "property": "optical response and colour of a metal", "method": {"name": "r²SCAN", "program": "dft", "known_error": "In our tests on 21 metals, its reflectance near 633 nm missed the measured one by 4 percentage points in the median, but by 19 to 28 in copper, TiN and AuAl₂, and in an earlier test by 38 in VN."}, "notes": ["The spectrum is that of independent particles, without local fields or spin–orbit coupling. The free electrons' damping isn't calculated, but taken as 0.1 eV. The transitions between bands are smeared by 0.1 eV, and their lifetimes, which would smooth peaks and dips, are left out.", "A reflectance is a flat surface's at normal incidence, and the colour is that of its mirror reflection in daylight. They and ε are means over polarisations. The film is free-standing and has that mean ε, and the sunlight is AM1.5G. The sphere is far smaller than the wavelength, and a value for a range is a mean over photon energy. The dip is the lowest clear local minimum from 390 to 750 nm, and its place is only rough.", "r²SCAN puts the filled d bands of Cu too high, so any transitions from them begin too low, in a true metal by some tenths of an eV.", "The lowest plasmon is taken as the first energy at which ε₁ rises through zero with an ε₂ under 2, or under 5 if that zero is sharp. The strongest peak of energy loss can lie far higher. Over 8 eV ε₁ often grazes zero, so the plasmon can be many eV wide, and another zero could have counted. Its energy hasn't been tested against measurement."], "structure": {"cell": {"a": 3.5, "c": 7.056}, "sites": [["Ca", "1a", 0, 0, 0], ["Y", "1b", 0, 0, 0.5], ["Cu", "2h", 0.5, 0.5, 0.2827]], "relaxed_in": "r²SCAN", "starting_structure": "a guess, made by putting other elements into a known structure and scaling its cell"}, "values": {"unscreened_plasma_energy_of_free_electrons_eV": 5.09, "least_unscreened_plasma_energy_over_polarisations_eV": 4.57, "polarisation_of_plasmon_and_onset": "across c", "lowest_plasmon_eV": 10.07, "interband_onset_eV": null, "reflectance_percent": {"450 nm": 33, "550 nm": 43, "633 nm": 51, "650 nm": 55}, "permittivity_at_633_nm": {"ε1": -3.1, "ε2": 6.4}, "dip_in_reflectance": {"wavelength_nm": 440, "reflectance_percent": 32}, "interband_ε2": {"0.5 eV": 40, "0.75 eV": 51, "1 eV": 19, "1.25 eV": 9.6, "1.5 eV": 8.2, "2 eV": 6.3, "3 eV": 7.5, "5 eV": 5.1}, "plasmonic_quality_−ε1/ε2_at_633_nm": 0.49, "colour_CIELAB": {"L*": 72, "a*": 1, "b*": 11, "C*": 12}, "sunlight_absorbed_by_an_opaque_piece_percent": 38, "daylight_through_a_10_nm_film_percent": 50, "width_of_hyperbolic_range_eV": 0.0, "absorption_of_a_small_sphere_in_water_um2_per_um3": {"400 to 700 nm": 32, "700 to 1350 nm": 6.9}, "mean_interband_ε2_from_800_to_2500_nm": 25}, "ground_state": {"method": "r²SCAN", "program": "dft", "energy_above_hull_meV_per_atom": 63, "magnetic_order": "none"}, "notes_on_the_results": {"notes": ["The free electrons' plasma energy is 5.09 eV (5.3 across c and 4.6 along c). The plasmon is given for light polarised across c, where the crystal conducts best. That polarisation's ε₁ first rises through zero at 2.69 eV, but with an ε₂ of 6.1 that is too damped to count as a plasmon. The lowest zero that is sharp, or has little loss, is the plasmon at 10.07 eV.", "Up to 8 eV, the mean ε₂ of the transitions between bands has local peaks of 8.4 at 4.5 eV and 5.4 at 5.7 eV. For light polarised across c, the ε₂ of the transitions between bands is already over 1 at 0.3 eV, the lowest energy that is looked at, so no onset is given. A clear window, in which it stays under 1 just above the plasmon, is looked for only where the plasmon lies under 5 eV.", "At 633 nm, depending on the polarisation, it reflects 53% across c and 46% along c, a contrast of 7 points.", "Between 0.5 and 5 eV, a small sphere of it in water absorbs with its most prominent peak at 2.56 eV, where its cross-section for each volume is 36 μm² per μm³ and ε is −0.95 + 6.4i for the polarisation that absorbs most. By 5 eV that cross-section has risen further, to 99. The sphere's plasmon needs ε₁ near −3.5 and a small ε₂.", "From 4.01 eV to 4.15 eV, ε₁ is negative for one polarisation and positive for another, and that is the widest of several such stretches. But to count as hyperbolic it has to be larger in size than ε₂ in both, and no such range is 0.05 eV wide. Within that stretch it comes nearest at 4.08 eV, where ε is −0.14 + 7.4i across c and 1.2 + 7.0i along c."]}, "run_times": {"this_property": ["r²SCAN single point with independent-particle optics (4 atoms, 648 k-points, 324-point k-mesh for the optics, 67 bands, k·p interpolation between the k-points): 52 s on 4 vCPUs (Intel Xeon)."]}}